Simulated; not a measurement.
{"formula": "K2AgSbS4", "space_group": "Pnn2", "property": "point defect", "of": {"defect": "Sb vacancy"}, "method": {"name": "r²SCAN+rVV10 supercell at one k-point, searched from several starting structures in PBEsol, corrected for its size, and set against HSE06's band edges", "program": "VASP 6.6.1, with our DFT code for the band edges and the permittivity, and pydefect 0.10.1 for the correction"}, "notes": ["Charges from +1 to −5 were calculated, in a supercell of 64 atoms whose images lie 12.9 Å apart. There, at one mean-value k-point, away from Γ, VASP relaxed 55 defect structures with PBEsol, and then, with r²SCAN+rVV10, the best at each charge that the defect held. A relaxation stops, often at its first step in the second functional, once it is predicted to gain under 4 meV more in the first or 8 meV in the second, and that gain is counted. One that runs out of steps may have up to 50 meV left. The size correction (after Kumagai and Oba) uses a static permittivity of 8.4 to 8.9 by axis.", "Only the nearest neighbours are listed, so longer bonds may be left out.", "The remaining notes are on the crystal's structure and ground state.", "r²SCAN+rVV10 puts Cu's and Ag's filled d levels too high, so such a compound's gap is typically 0.6 to 1.1 eV too narrow, and can close."], "caution": "Some of these results are doubtful; see the notes after them.", "structure": {"cell": {"a": 10.212, "b": 10.494, "c": 7.852}, "sites": [["K", "2a", 0, 0, 0], ["K", "2b", 0, 0.5, 0.3376], ["K", "4c", 0.2548, 0.2291, 0.4994], ["Ag", "2a", 0, 0, 0.5125], ["Ag", "2b", 0, 0.5, 0.7968], ["Sb", "4c", 0.2281, 0.7742, 0.5001], ["S", "4c", 0.0449, 0.7974, 0.3196], ["S", "4c", 0.075, 0.2783, 0.8438], ["S", "4c", 0.2145, 0.9486, 0.6881], ["S", "4c", 0.2182, 0.577, 0.64]], "relaxed_in": "r²SCAN+rVV10", "starting_structure": "a measured one from the Crystallography Open Database"}, "values": {"stable_charges": null, "transition_levels": null, "formation_energy_with_fermi_level_at_valence_band_top_eV": null, "formation_energy_with_fermi_level_in_mid_gap_eV": null}, "ground_state": {"method": "r²SCAN+rVV10", "program": "our DFT code", "energy_above_hull_meV_per_atom": 2, "magnetic_order": "none"}, "notes_on_the_results": {"notes": ["The band edges are HSE06's, by our DFT code, 2.2 eV apart. Aligned by the mean electrostatic potential, HSE06's valence-band top lies 0.42 eV below r²SCAN+rVV10's, and its conduction-band bottom 0.27 eV above r²SCAN+rVV10's, whose gap is 1.51 eV with the supercell's settings. These values leave out spin–orbit coupling, which hardly changes the ground state's gap. Unless it is said below, a deep level stays put while those edges move, so its depth changes by that edge's shift.", "The defect's levels aren't settled, since at a charge of −3 and −5 the whole cell rearranged. Started from the same rearrangement, the perfect supercell gains nothing that matters in PBEsol, so the rearrangement is the defect's own, and reaches too far for this cell.", "The study goes on without counting those runs of the defect, so none of the numbers below is settled. That leaves no calculated state at a charge of −5, though one there may be stable. It may lie far lower, so any formation energy below may be far too high, and any charge beyond those that were calculated is a guess. As the Fermi level rises through the gap, the defect's charge goes from +1 to −1, then −3. (+1/−1) lies 1.12 eV above the valence-band top and 1.08 eV below the conduction-band bottom. It takes more than one electron at once (negative U), and there the charge 0 lies 0.14 eV higher. (−1/−3) lies 1.91 eV above the valence-band top and 0.29 eV below the conduction-band bottom. It takes more than one electron at once (negative U), and there the charge −2 lies 0.20 eV higher.", "At a charge of −3, one S atom nearby moves 2.3 Å, into the empty site, and then has 2 S at 2.08 to 2.12 Å. At a charge of −1, one S atom nearby moves 2.2 Å, into the empty site, and then has 2 S at 2.06 to 2.09 Å. At a charge of +1, one S atom nearby moves 2.1 Å, into the empty site, and then has 2 S at 2.05 to 2.08 Å, while one other S atom moves 1.8 Å, and 4 atoms have between them formed 3 S–S bonds of 2.05 to 2.08 Å.", "Formation energy, not settled: 1.68 eV with the Fermi level in mid-gap (0.58 eV at the valence-band top and 0.04 eV at the conduction-band bottom), under the conditions of growth that favour the defect most, with a chemical potential, counted from the element at 0 K, of −0.84 eV for Sb, in equilibrium with solid AgS₂ (structure by analogy), solid KAg₅S₃ from the Materials Project, solid KSbS₂ from the Materials Project and solid K₃SbS₄ from the Materials Project. These energies put the crystal 2 meV per atom above its competing phases of other formulas, which is within the functional's error, so it is taken as level with them, which narrows the chemical potentials' range or fixes them.", "At a charge of 0 the defect can capture an electron from the conduction-band bottom, which frees 1.21 eV. Its luminescence isn't settled, since its levels aren't, so these numbers are only for information. The atoms then rearrange, by 26.6 amu^½ Å in mass-weighted distance, and give 0.67 eV to phonons, so the emission peaks at 0.55 eV. Of that relaxation, 0.25 eV is the correction for the cell's size, mostly for the ions' polarisation beyond it. The motion and its forces are only those within the cell. An atom moves by 1.5 Å or more, so that distance is too long if a like site lies nearer. By the forces that set off that motion, the phonons' mean energy is 23 meV, and so the Huang–Rhys factor is 29. That makes the band 0.29 eV wide at half its height in the cold, and 0.45 eV at 300 K. The two states' parabolas cross 0.11 eV up, which is the classical barrier to capture without light. Any error in HSE06's gap passes into these energies. This capture is at the level (0/−1), 0.99 eV above the valence-band top and 1.21 eV below the conduction-band bottom. That isn't among the levels above, since the state at a charge of 0 misses being stable by 0.14 eV where it comes nearest. In that state, with one unpaired electron and 86% of the atoms' spin on four S and one Ag, one S atom nearby moves 1.7 Å, and then has 1 S at 2.06 Å and 1 Ag at 2.47 Å, while one other S atom moves 1.4 Å, and 4 atoms have between them formed 2 S–S bonds of 2.06 Å.", "At a charge of −1, −3 and −5 at least one starting structure didn't settle, or rearranged the whole cell, and is left out. At a charge of −3 or above, the vacancy's holes can bond the anions around it in many ways. So further starting structures brought those anions together, or moved one towards the empty site. The most promising new structures, if any, were also relaxed in r²SCAN+rVV10, and count where it finds them clearly lower. A still lower one isn't ruled out. That near the conduction-band bottom, and at so high a charge, (−1/−3) may not lie in the gap at all, given the error of the correction for the cell's size.", "These further numbers aren't settled. States at a charge of −3 and −5 aren't counted, since the whole cell rearranged. If they are counted, then by r²SCAN+rVV10's own states, at +1, 0, −1, −2, −3, −4 and −5, the uncounted state at a charge of −3 misses being stable by 0.15 eV, and the uncounted state at a charge of −5 misses being stable by 1.60 eV."], "on_the_method": {"known_error": "This sort of defect wasn't checked systematically, but donors' levels deeper than 0.1 eV were 0.4 eV from measured ones on average, and anion vacancies' 0.6 eV; formation energies were 0.5 eV off for Schottky and Frenkel pairs, nearly all in halides, and a like calculation of neutral oxygen vacancies was 0.8 eV off."}}, "run_times": {"this_property": ["Our DFT code, r²SCAN single point (32 atoms, 3×3×3 k-mesh): 34 s on 4 vCPUs (AMD EPYC).", "Our DFT code, r²SCAN single point (32 atoms, 54 k-points): 22 s on 16 vCPUs (AMD EPYC).", "Our DFT code, r²SCAN single point with band energies, 3 runs (32 atoms): from 17 s (36 k-points, bands at 4 k-points) to 43 s (3×3×3 k-mesh, bands at 47 k-points) on 16 vCPUs, summing to 85 s.", "Our DFT code, HSE06 single point with band energies (32 atoms, 12 k-points, bands at 2 k-points): 3.9 min on 32 vCPUs (Intel Xeon).", "Our DFT code, r²SCAN DFPT Γ-point phonons, permittivity and Born charges with their ground state (32 atoms, 24 k-points, further k-points of its own for the field's response): 3.7 min on 16 vCPUs (AMD EPYC).", "pydefect, finite-size charge corrections, 64 runs: 1 to 3 s each on 4 vCPUs, summing to 2.2 min.", "Its runs, timed or not, include those on the perfect crystal, and any on an element, but not those behind its hull of competing phases."]}}